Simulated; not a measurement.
{"material": "amorphous SiO₂/largely crystalline HfO₂ with an oxide layer of 50% C and 50% Ta", "family": "dipole layers between amorphous silica and largely crystalline hafnia", "design": {"dopant": "Ta", "codopant": "C", "share": 50}, "added_cations_1e14_per_cm2": {"C": 3.63, "Ta": 3.63}, "method": "Learned potentials made this structure. NEP89 quenched the two films, and PET-MAD relaxed them, and then, with every mass set to 25 u, melted the middle of the stack at 5000 K, held it at 3200 K for 4.5 ps, cooled it to 1400 K in 9 ps and then to 100 K, and relaxed it. r²SCAN at 500 eV (PAW, Γ point, dipole correction) then relaxed it for up to 12 steps, towards 0.12 eV/Å. Atoms tagged 0 stayed where the potentials put them, and those tagged 2 moved as one body. The undoped stacks' and crystalline oxides' values were calculated beforehand in the DFT code, with the same PAW files. A threshold shift is the vacuum step of a blank, which is the same stack with a layer of HfO₂, less this stack's. In trials with C alone, no chain of bonds joined the silica to the hafnia in 12 of 16 cells. The shift of such a cell is that of two separate faces with the oxide between them, and not of a bonded gate stack. About half of the carbon was free CO₂.", "check_against_measurements": "This method missed its check: for six elements, differences between mean shifts were 0.32 V off, where 0.25 was allowed and predicting no change gives 0.44. That supports a large change's direction, and not its size. The other quantities are unchecked.", "limits": "There is no silicon channel, gate metal or fixed charge, and the layer was put at the interface by hand. The potentials have no explicit long-range electrostatics. PET-MAD's energies favour large dipoles more than r²SCAN's do, so it probably exaggerates differences between layers. The slab's free faces can set its gap. The melt's height is fixed by an assumed volume for each oxide, which the added thickness mostly repeats.", "note": "This is one small glass. Its step scatters from glass to glass by 0.6 to 1.2 V, depending on the layer, so only the mean of many is a prediction. A state's shares are as the DFT code divides it among the atoms, and another division would give other shares.", "zero_of_the_shifts": "The blank only adds HfO₂ to HfO₂, which should shift nothing, yet its vacuum step lies 0.26 ± 0.05 V from that of the stack with no layer, for an unknown cause. So the zero of these shifts is unsure by about that much, and those from the blank were mostly more negative than the measured ones.", "threshold_shift_of_all_cells_V": {"mean": -0.28, "standard_error": 0.088, "cells": 122, "mean_from_the_stack_with_no_layer": -0.017}, "r2SCAN": {"vacuum_step_hafnia_less_silica_eV": -0.626, "slab_gap_eV": 3.612, "highest_filled_state_shares": {"Si": 0.0, "O": 0.95, "Hf": 0.02, "C": 0.0, "Ta": 0.02}, "lowest_empty_state_shares": {"Si": 0.02, "O": 0.35, "Hf": 0.01, "C": 0.01, "Ta": 0.62}, "threshold_shift_V": -1.776, "largest_force_left_eV_per_angstrom": 1.059, "dopants": {"C": {"effective_coordination_number": 2.24, "oxygen_bond_angstrom": 1.188, "share_of_its_oxygens_on_Si": 0.22, "share_of_its_oxygens_on_Hf": 0.0}, "Ta": {"effective_coordination_number": 4.4, "oxygen_bond_angstrom": 1.901, "share_of_its_oxygens_on_Si": 0.24, "share_of_its_oxygens_on_Hf": 0.59}}, "Si_O_Si_bridges": 45, "oxygens_on_one_Si": 6, "O_O_bonds": 0}, "structure_from_the_learned_potentials": {"cell_angstrom": [10.5, 10.5, 30.0], "elements": "Si O O O O O Si Si Si O O Si O O O O Si O Si O O Si Si O O O Si O O Si O O Si Si O Si O Si O O Si Si Si O O O O O Si O O O O O O O O O Si O O O Si O Si O Si O O O Si O Hf Hf Hf O O O O O O O O O O O O Hf Hf Hf O O Hf Hf Hf O Hf Hf O Hf Hf O O O O O Hf O O O Hf Hf O Hf O O O Hf O Hf O O O O O O O O Hf O O O O O O Hf Hf Hf O Hf O O O O O O O C O O O O O Ta O Ta O Ta O C O C O O O O O O C Ta", "tags": "11100010111010010101100000010100011110001100100101010010101101101001010122221122211221111112112221212121112211112111221221111222221221212221112211111111111111111111111111", "positions_angstrom": [[0.315, 4.797, 10.423], [9.312, 4.983, 9.762], [5.853, 9.032, 9.939], [1.648, 9.165, 5.627], [3.771, 7.743, 5.249], [7.476, 1.032, 5.89], [2.938, 0.951, 11.714], [8.667, 5.42, 8.303], [8.924, 6.992, 14.458], [7.917, 4.914, 18.94], [5.127, 3.281, 11.444], [5.131, 8.196, 6.036], [0.608, 6.218, 11.102], [7.151, 5.95, 8.183], [3.136, 3.356, 7.192], [9.881, 10.055, 17.239], [9.757, 3.975, 6.281], [10.09, 8.569, 11.256], [4.71, 3.02, 7.164], [3.489, 1.662, 10.349], [1.52, 4.351, 9.378], [0.182, 9.459, 6.243], [2.316, 7.725, 5.945], [6.136, 0.165, 7.912], [9.752, 8.157, 5.906], [8.655, 4.036, 7.469], [6.038, 0.501, 6.352], [2.106, 7.811, 12.289], [9.465, 2.635, 5.475], [1.282, 3.052, 12.828], [4.958, 1.707, 6.226], [1.26, 6.576, 5.526], [10.224, 6.617, 6.09], [3.353, 8.404, 11.4], [4.05, 1.367, 12.854], [5.018, 2.217, 10.205], [7.59, 7.374, 13.435], [5.891, 5.716, 7.194], [1.317, 1.88, 8.494], [0.708, 3.971, 6.998], [6.637, 10.327, 9.355], [4.34, 2.992, 12.874], [0.189, 0.71, 8.652], [9.818, 6.382, 7.662], [10.215, 0.358, 10.2], [0.458, 9.828, 7.819], [9.933, 0.17, 5.527], [6.213, 1.091, 10.306], [9.016, 1.282, 6.243], [1.524, 1.517, 12.29], [6.062, 6.858, 6.02], [2.858, 9.928, 11.257], [9.345, 1.273, 7.864], [4.539, 5.926, 8.086], [3.504, 7.636, 9.955], [2.402, 7.455, 7.555], [0.453, 3.138, 14.246], [9.585, 5.311, 5.352], [0.512, 7.484, 12.078], [2.823, 3.67, 12.951], [4.741, 8.423, 7.607], [4.846, 8.487, 12.167], [9.096, 9.694, 10.662], [5.104, 2.772, 8.708], [6.31, 8.626, 11.417], [5.697, 9.625, 5.53], [1.774, 3.389, 8.063], [0.366, 3.754, 11.674], [5.662, 4.224, 6.594], [5.286, 3.465, 14.089], [3.788, 7.325, 8.362], [7.705, 9.504, 11.712], [4.536, 4.454, 24.311], [8.036, 9.707, 24.329], [6.286, 1.79, 23.214], [8.036, 0.675, 22.937], [2.801, 7.229, 21.128], [0.697, 10.201, 19.665], [6.287, 8.412, 24.699], [4.537, 3.201, 22.726], [8.04, 8.456, 22.744], [6.273, 4.524, 20.833], [7.521, 7.594, 18.79], [6.284, 5.601, 24.744], [6.282, 0.356, 24.75], [2.858, 9.786, 20.874], [6.303, 1.995, 21.044], [2.938, 6.012, 19.472], [4.579, 8.699, 20.566], [6.189, 5.935, 19.37], [6.33, 7.199, 21.067], [4.536, 0.674, 22.929], [9.778, 5.751, 18.756], [1.056, 3.489, 20.591], [4.535, 9.708, 24.326], [1.035, 0.675, 22.93], [1.036, 4.456, 24.317], [9.878, 1.116, 18.882], [4.538, 8.454, 22.743], [6.264, 0.711, 19.295], [8.034, 4.454, 24.315], [9.77, 4.57, 20.564], [2.786, 0.358, 24.747], [10.06, 2.14, 17.007], [6.348, 9.781, 20.778], [2.808, 2.035, 21.088], [2.787, 7.044, 23.224], [9.782, 3.162, 24.69], [9.777, 2.036, 20.957], [8.61, 0.3, 14.3], [4.539, 3.345, 20.588], [1.179, 8.578, 20.652], [9.789, 8.414, 24.7], [7.971, 8.501, 20.64], [4.521, 4.776, 19.002], [5.809, 8.074, 16.356], [8.036, 5.93, 22.931], [9.785, 1.793, 23.218], [4.59, 7.271, 19.151], [9.787, 7.045, 23.225], [2.788, 5.603, 24.744], [9.955, 7.684, 18.119], [8.634, 9.93, 19.469], [9.821, 7.552, 20.987], [7.98, 2.033, 19.018], [2.787, 3.162, 24.682], [1.031, 3.202, 22.733], [9.787, 0.357, 24.751], [2.786, 1.791, 23.213], [8.035, 3.202, 22.729], [4.564, 10.043, 19.055], [9.786, 5.602, 24.745], [1.037, 5.927, 22.93], [6.222, 5.215, 16.192], [1.036, 8.453, 22.743], [8.037, 3.399, 20.538], [1.036, 9.709, 24.325], [6.286, 7.045, 23.223], [6.285, 3.16, 24.684], [2.818, 0.719, 19.364], [2.832, 4.549, 20.895], [2.004, 5.413, 15.441], [4.537, 5.927, 22.926], [2.786, 8.415, 24.697], [3.789, 6.583, 14.54], [4.568, 1.976, 19.095], [7.837, 1.873, 12.783], [7.02, 6.538, 12.615], [9.946, 4.889, 16.963], [8.644, 7.95, 15.726], [8.181, 9.782, 9.309], [1.174, 5.098, 19.054], [10.226, 7.242, 13.502], [6.836, 4.413, 14.789], [1.177, 2.186, 19.086], [8.36, 8.872, 17.466], [7.054, 10.197, 17.559], [1.092, 8.951, 17.435], [1.483, 8.214, 15.914], [8.212, 1.082, 13.546], [4.824, 10.026, 15.585], [5.308, 9.059, 15.983], [1.882, 7.792, 18.864], [6.673, 5.388, 12.919], [2.244, 10.432, 17.59], [8.667, 5.404, 14.662], [6.773, 6.999, 11.426], [7.997, 3.042, 15.424], [2.884, 6.02, 14.99], [9.813, 3.448, 15.816]]}, "structure_after_r2SCAN": {"cell_angstrom": [10.5, 10.5, 30.0], "elements": "Si O O O O O Si Si Si O O Si O O O O Si O Si O O Si Si O O O Si O O Si O O Si Si O Si O Si O O Si Si Si O O O O O Si O O O O O O O O O Si O O O Si O Si O Si O O O Si O Hf Hf Hf O O O O O O O O O O O O Hf Hf Hf O O Hf Hf Hf O Hf Hf O Hf Hf O O O O O Hf O O O Hf Hf O Hf O O O Hf O Hf O O O O O O O O Hf O O O O O O Hf Hf Hf O Hf O O O O O O O C O O O O O Ta O Ta O Ta O C O C O O O O O O C Ta", "tags": "11100010111010010101100000010100011110001100100101010010101101101001010122221122211221111112112221212121112211112111221221111222221221212221112211111111111111111111111111", "positions_angstrom": [[0.413, 4.91, 10.288], [9.353, 4.972, 9.744], [5.962, 9.007, 9.897], [1.648, 9.165, 5.627], [3.771, 7.743, 5.249], [7.476, 1.032, 5.89], [3.099, 0.89, 11.635], [8.667, 5.42, 8.303], [9.263, 6.569, 14.072], [8.876, 4.395, 18.337], [5.299, 3.156, 11.388], [5.131, 8.196, 6.036], [0.776, 6.434, 10.57], [7.151, 5.95, 8.183], [3.136, 3.356, 7.192], [10.754, 9.612, 16.63], [9.757, 3.975, 6.281], [10.264, 8.61, 11.3], [4.71, 3.02, 7.164], [3.82, 1.329, 10.25], [1.618, 4.36, 9.33], [0.182, 9.459, 6.243], [2.316, 7.725, 5.945], [6.136, 0.165, 7.912], [9.752, 8.157, 5.906], [8.655, 4.036, 7.469], [6.038, 0.501, 6.352], [2.306, 7.605, 12.22], [9.465, 2.635, 5.475], [1.541, 3.144, 12.59], [4.958, 1.707, 6.226], [1.26, 6.576, 5.526], [10.224, 6.617, 6.09], [3.492, 8.359, 11.415], [4.122, 1.338, 12.83], [5.24, 2.103, 10.15], [7.913, 7.078, 13.158], [5.891, 5.716, 7.194], [1.317, 1.88, 8.494], [0.708, 3.971, 6.998], [6.786, 10.264, 9.289], [4.529, 2.929, 12.829], [0.189, 0.71, 8.652], [9.818, 6.382, 7.662], [10.213, 0.363, 10.194], [0.458, 9.828, 7.819], [9.933, 0.17, 5.527], [6.531, 1.09, 10.213], [9.016, 1.282, 6.243], [1.71, 1.681, 11.888], [6.062, 6.858, 6.02], [2.858, 9.837, 11.413], [9.345, 1.273, 7.864], [4.539, 5.926, 8.086], [3.602, 7.661, 9.939], [2.402, 7.455, 7.555], [0.75, 3.001, 13.986], [9.585, 5.311, 5.352], [0.744, 7.408, 11.841], [3.073, 3.719, 12.827], [4.741, 8.423, 7.607], [4.99, 8.469, 12.139], [9.194, 9.616, 10.632], [5.104, 2.772, 8.708], [6.424, 8.522, 11.351], [5.697, 9.625, 5.53], [1.774, 3.389, 8.063], [0.568, 4.046, 11.646], [5.662, 4.224, 6.594], [5.509, 3.339, 14.05], [3.788, 7.325, 8.362], [7.822, 9.38, 11.658], [5.444, 3.77, 23.628], [8.944, 9.022, 23.646], [7.194, 1.106, 22.531], [8.944, -0.01, 22.253], [3.692, 6.576, 20.427], [1.564, 9.57, 19.009], [7.196, 7.728, 24.015], [5.445, 2.517, 22.043], [8.948, 7.772, 22.06], [7.127, 3.908, 20.057], [8.324, 7.092, 18.141], [7.192, 4.917, 24.06], [7.191, -0.329, 24.067], [3.746, 9.133, 20.2], [7.168, 1.384, 20.409], [3.792, 5.358, 18.744], [5.466, 8.029, 19.895], [7.026, 5.305, 18.525], [7.211, 6.556, 20.374], [5.444, -0.01, 22.246], [10.675, 5.336, 18.376], [1.947, 2.862, 19.938], [5.444, 9.024, 23.642], [1.944, -0.009, 22.246], [1.944, 3.771, 23.633], [10.752, 0.568, 18.324], [5.447, 7.77, 22.059], [7.133, 0.121, 18.706], [8.943, 3.77, 23.631], [10.652, 3.936, 20.034], [3.694, -0.326, 24.064], [10.672, 1.857, 16.617], [7.208, 9.152, 20.173], [3.703, 1.387, 20.41], [3.696, 6.36, 22.54], [10.691, 2.478, 24.006], [10.702, 1.387, 20.295], [9.012, 0.189, 14.054], [5.414, 2.728, 19.913], [2.097, 7.956, 19.979], [10.697, 7.73, 24.016], [8.781, 7.881, 20.009], [5.346, 4.112, 18.296], [5.944, 8.097, 15.638], [8.945, 5.245, 22.248], [10.694, 1.108, 22.535], [5.44, 6.631, 18.452], [10.696, 6.361, 22.541], [3.696, 4.919, 24.061], [10.78, 7.251, 17.545], [9.449, 9.394, 18.886], [10.694, 6.833, 20.216], [8.824, 1.466, 18.441], [3.696, 2.478, 23.998], [1.94, 2.518, 22.049], [10.695, -0.327, 24.067], [3.694, 1.107, 22.529], [8.944, 2.518, 22.046], [5.463, 9.414, 18.43], [10.694, 4.918, 24.061], [1.946, 5.243, 22.247], [6.819, 5.056, 16.179], [1.945, 7.769, 22.059], [8.899, 2.84, 19.908], [1.944, 9.025, 23.642], [7.195, 6.361, 22.539], [7.193, 2.476, 24.0], [3.721, 0.083, 18.701], [3.716, 3.921, 20.211], [3.304, 5.069, 15.967], [5.446, 5.243, 22.242], [3.694, 7.731, 24.013], [4.596, 6.134, 14.358], [5.453, 1.356, 18.421], [7.957, 1.772, 12.719], [7.179, 6.312, 12.432], [10.714, 4.704, 16.4], [9.155, 7.559, 15.291], [8.303, 9.63, 9.241], [1.979, 4.482, 18.462], [10.532, 6.749, 13.127], [7.166, 4.163, 14.696], [2.086, 1.562, 18.416], [9.195, 8.474, 16.981], [7.851, 9.752, 16.926], [1.9, 8.388, 16.803], [2.177, 7.635, 15.255], [8.467, 0.976, 13.401], [5.523, 10.249, 14.916], [5.733, 9.186, 15.305], [2.704, 7.151, 18.182], [6.847, 5.166, 12.756], [3.16, 9.787, 16.93], [8.951, 5.006, 14.309], [6.776, 6.868, 11.321], [8.255, 2.796, 15.331], [3.916, 5.639, 15.15], [10.188, 3.192, 15.55]]}, "run_times": ["melt and quench of 2 cells with the learned potential PET-MAD, 64 runs (170 atoms): 2,721 to 7,234 s each on 4 vCPUs (AMD EPYC, Intel Xeon).", "r²SCAN relaxation, 125 runs (170 atoms): 143 to 1,451 s each on 16 vCPUs (AMD EPYC, Intel Xeon).", "HSE06 single point, 4 runs (170 atoms): 526 to 774 s each on 16 vCPUs (AMD EPYC, Intel Xeon)."]}